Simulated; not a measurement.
{"formula": "Sr2C3", "space_group": "Fdd2", "property": "spin–orbit splittings at the band edges", "method": {"name": "r²SCAN with spin–orbit coupling", "program": "dft", "known_error": "In our tests on 11 semiconductors with no atom heavier than tellurium, r²SCAN's split-off energies were typically 5% under the measured ones (in Carrier and Wei, arXiv:cond-mat/0403409), while its gaps are usually too narrow, and its spin splittings have had only one test against measurement (Sakano et al., arXiv:1205.3005)."}, "notes": ["The bands, and so the gap, were made self-consistent with spin–orbit coupling, with no atom moved.", "Coordinates of k are in the reciprocal axes of the conventional cell.", "The remaining notes are on the crystal's structure and ground state.", "The gap in r²SCAN is typically 20 to 30% too narrow, by our tests."], "values": {"r²SCAN_gap_without_the_coupling_eV": 1.35, "r²SCAN_gap_with_the_coupling_eV": 1.34, "valence_top_at": "near k = (0.99, 0.99, 0.03)", "conduction_bottom_at": "near k = (0.99, 0.99, 0.36)", "valence_spin_splitting_meV": 0, "conduction_spin_splitting_meV": 0}, "structure": {"cell": {"a": 10.447, "b": 17.592, "c": 4.109}, "sites": [["Sr", "16b", 0.1092, 0.1886, 0], ["C", "8a", 0, 0, 0.2448], ["C", "16b", 0.1037, 0.0438, 0.2431]], "relaxed_in": "r²SCAN", "starting_structure": "a guess, made by putting other elements into another crystal's structure, and relaxing or resizing it with learned potentials"}, "ground_state": {"method": "r²SCAN", "program": "dft", "energy_above_hull_meV_per_atom": 22, "magnetic_order": "none"}, "notes_on_the_results": {"notes": ["Without the coupling, neither edge is a threefold level that lies clear of the other bands, so no split-off energy is given.", "Spins at the valence edge: the band's two branches lie within 1 meV of each other. The edge lies 0.048 Å⁻¹ from the zone-boundary point k = (1, 1, 0), where time reversal makes them meet, and 18 meV higher than the band there. That is more than the splitting, so the edge has been moved by something else, and no linear coefficient describes it.", "Spins at the conduction edge: the band's two branches lie within 1 meV of each other. The edge is a valley away from the k-points at which time reversal makes them meet, so it has no linear coefficient.", "The remaining notes are on the crystal's structure and ground state.", "The crystal lies 22 meV per atom above another structure of this formula, one from our own calculations in space group C2/m."]}, "run_times": {"this_property": ["r²SCAN+SOC single point with band energies (10 atoms, 81 k-points, with a search for the band edges over many further k-points): 29 s on 16 vCPUs (AMD EPYC)."]}}